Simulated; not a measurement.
{"formula": "Ga4Bi", "space_group": "Imma", "property": "plasma frequency and Fermi velocity", "method": {"name": "r²SCAN", "program": "The DFT code and BoltzTraP2 26.3.1", "known_error": "In our tests on 28 metals, its plasma frequencies missed the measured ones by 13% in the median and were mostly too high, most of all in the magnets Fe and FeSn, at 1.7 and 2.6 times the measured."}, "notes": ["BoltzTraP2 interpolated the bands from 1151 irreducible k-points. The sums over the Fermi surface are at 300 K, without spin–orbit coupling. The plasma frequency is Drude's, unscreened. All electrons are taken to have one mean free path λ, which isn't calculated. Correlations that make electrons heavier are left out."], "structure": {"cell": {"a": 3.768, "b": 7.859, "c": 14.29}, "sites": [["Ga", "4a", 0, 0, 0], ["Ga", "4e", 0, 0.25, 0.4268], ["Ga", "8h", 0, 0.0704, 0.1824], ["Bi", "4e", 0, 0.25, 0.628]], "relaxed_in": "r²SCAN", "starting_structure": "a calculated one from the Alexandria database"}, "values": {"plasma_frequency_eV": 7.16, "rms_fermi_velocity_1e5_m_per_s": 10.7, "resistivity_times_mean_free_path_1e-16_ohm_m2": 11.1, "lowest_plasma_frequency_eV": 5.56, "highest_plasma_frequency_eV": 8.42, "resistivity_times_mean_free_path_along_best_axis_1e-16_ohm_m2": 8.43, "resistivity_times_mean_free_path_along_worst_axis_1e-16_ohm_m2": 16.3}, "ground_state": {"method": "r²SCAN", "program": "dft", "energy_above_hull_meV_per_atom": 162, "magnetic_order": "none"}, "notes_on_the_results": {"notes": ["The plasma frequency is 8.42 eV along a, 7.22 along b and 5.56 along c, with a root mean square of 7.16. On their own k-mesh, these sums have 0.36 states per eV and atom at the Fermi level.", "The resistivity times λ is 8.43 × 10⁻¹⁶ Ω m² along a, 11.0 along b and 16.3 along c, with a harmonic mean of 11.1."]}, "run_times": {"this_property": ["r²SCAN single point with band energies, 7 runs (10 atoms, 225 k-points): from 9 s (bands at 77 k-points) to 30 s (bands at 1,151 k-points) on 16 vCPUs (AMD EPYC), summing to 2.2 min.", "BoltzTraP2, band interpolation and Boltzmann transport, 4 runs (10 atoms): from 14 s (9 bands, 77 irreducible k-points) to 28 s (10 bands, 1,151 irreducible k-points) on 4 vCPUs (AMD EPYC), summing to 81 s.", "Together these used 41 vCPU-minutes."]}}